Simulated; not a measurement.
{"series": "Crystals in Pmmn with 2+4 Ni and 2 X in the primitive cell (further candidates)", "what_changes": "the element X, and at times its site or the structure's type", "about": "These values are gathered from the members' own records, and the series may have further members that aren't given here. A pair of members is compared in the methods that have both. The methods disagree on it if two put it in opposite orders, each by more than any stated margin, and it's otherwise too close to tell if one is within that margin. Signs are counted likewise. A percentage is null where the mean size is within the margin. Agreement between methods doesn't show that they're right.", "quantities": [{"quantity": "the mean ρλ at 295 K, in 1e-16 Ω m²", "methods_and_checks": ["Plane-wave PAW DFT, on perfect crystals, each at its functional's own 0 K lattice."], "members": [{"member": "MoNi3 (space group Pmmn)", "note": "In HSE06 the program warned of a possible lower state, with a gap or unpaired spins, though true metals can get that warning too. A search of the primitive cell found one 4.8 meV an atom lower, with opposed moments of up to 0.30 µB. All other HSE06 values here are of the higher state. In HSE06 the lower one's mean ρλ is 12.6e-16 Ω m², or 1.21 times the higher one's. Hybrids tend to overstate metals' magnetism, and no finer mesh was tried, so the real crystal may have no such state.", "r²SCAN": 10.3, "PBEsol": 10.2, "RPBE": 10.6, "r²SCAN with spin–orbit coupling": 10.5, "LAK": 10.4, "TASK": 10.2, "HSE06": 10.4}, {"member": "Ni3Sn (space group Pmmn)", "note": "In HSE06 the program warned of a possible lower state, with a gap or unpaired spins, though true metals can get that warning too. A search of the primitive cell found one 48 meV an atom lower, with moments of up to 0.75 µB. All other HSE06 values here are of the higher state. In HSE06 the lower one's mean ρλ is 11.2e-16 Ω m², or 1.13 times the higher one's. Hybrids tend to overstate metals' magnetism, and no finer mesh was tried, so the real crystal may have no such state.", "r²SCAN": 10.2, "PBEsol": 10.1, "RPBE": 10.6, "r²SCAN with spin–orbit coupling": 10.3, "LAK": 10.2, "TASK": 10.1, "HSE06": 9.95}, {"member": "Ni3Sb (space group Pmmn)", "note": "In HSE06 the program warned of a possible lower state, with a gap or unpaired spins, though true metals can get that warning too. A search of the primitive cell found one 31 meV an atom lower, with opposed moments of up to 0.77 µB. All other HSE06 values here are of the higher state. In HSE06 the lower one's mean ρλ is 11.4e-16 Ω m², or 1.35 times the higher one's. Hybrids tend to overstate metals' magnetism, and no finer mesh was tried, so the real crystal may have no such state.", "r²SCAN": 8.61, "PBEsol": 8.7, "RPBE": 9.19, "r²SCAN with spin–orbit coupling": 8.74, "LAK": 8.56, "TASK": 8.57, "HSE06": 8.47}], "agreement": {"margin": 0.05, "all methods": {"on_each_member's_sign": {"agree": 3, "disagree": 0}, "on_each_pair's_order": {"agree": 2, "disagree": 0, "too_close_to_tell": 1}}, "PBEsol against r²SCAN": {"on_each_member's_sign": {"agree": 3, "disagree": 0}, "on_each_pair's_order": {"agree": 3, "disagree": 0}, "mean_difference": -0.0367, "mean_absolute_difference_as_percent_of_the_mean_size": 1.0, "mean_absolute_difference_in_changes_between_members_as_percent_of_their_mean_size": 11.2}, "RPBE against r²SCAN": {"on_each_member's_sign": {"agree": 3, "disagree": 0}, "on_each_pair's_order": {"agree": 2, "disagree": 0, "too_close_to_tell": 1}, "mean_difference": 0.427, "mean_absolute_difference_as_percent_of_the_mean_size": 4.4, "mean_absolute_difference_in_changes_between_members_as_percent_of_their_mean_size": 16.6}, "r²SCAN with spin–orbit coupling against r²SCAN": {"on_each_member's_sign": {"agree": 3, "disagree": 0}, "on_each_pair's_order": {"agree": 3, "disagree": 0}, "mean_difference": 0.143, "mean_absolute_difference_as_percent_of_the_mean_size": 1.5, "mean_absolute_difference_in_changes_between_members_as_percent_of_their_mean_size": 5.9}, "LAK against r²SCAN": {"on_each_member's_sign": {"agree": 3, "disagree": 0}, "on_each_pair's_order": {"agree": 3, "disagree": 0}, "mean_difference": 0.0167, "mean_absolute_difference_as_percent_of_the_mean_size": 0.5, "mean_absolute_difference_in_changes_between_members_as_percent_of_their_mean_size": 8.9}, "TASK against r²SCAN": {"on_each_member's_sign": {"agree": 3, "disagree": 0}, "on_each_pair's_order": {"agree": 3, "disagree": 0}, "mean_difference": -0.08, "mean_absolute_difference_as_percent_of_the_mean_size": 0.8, "mean_absolute_difference_in_changes_between_members_as_percent_of_their_mean_size": 3.6}, "HSE06 against r²SCAN": {"on_each_member's_sign": {"agree": 3, "disagree": 0}, "on_each_pair's_order": {"agree": 3, "disagree": 0}, "mean_difference": -0.0967, "mean_absolute_difference_as_percent_of_the_mean_size": 1.7, "mean_absolute_difference_in_changes_between_members_as_percent_of_their_mean_size": 20.7}}}, {"quantity": "the bulk's mean phonon-limited resistivity at 295 K, in µΩ cm", "methods_and_checks": ["Plane-wave PAW DFT, on perfect crystals, each at its functional's own 0 K lattice. The linearised Boltzmann equation was solved with harmonic phonons and their couplings from density-functional perturbation theory. It leaves out thermal expansion, anharmonicity, defects, and scattering by other electrons or by spins. A mean resistivity is that of the mean conductivity. A mean free path is the Fermi surface's ρλ over the resistivity, unless it's weighted by the current. This method missed its lab check. At room temperature the main method differed from the measured phonon-limited resistivities of 10 compounds by a factor of 1.6 on average (7 too low). Studies of one compound can differ by 70%. It differed from 16 less certain values, most of which include defects' resistance, by a factor of 1.9 on average (15 too low)."], "members": [{"member": "MoNi3 (space group Pmmn)", "r²SCAN": 21.5, "PBEsol": 21.1, "RPBE": 23.7, "r²SCAN with spin–orbit coupling": 22.3}, {"member": "Ni3Sn (space group Pmmn)", "r²SCAN": 7.79, "PBEsol": 7.42, "RPBE": 8.94, "r²SCAN with spin–orbit coupling": 8.05}, {"member": "Ni3Sb (space group Pmmn)", "r²SCAN": 11.3, "PBEsol": 10.9, "RPBE": 14.2, "r²SCAN with spin–orbit coupling": 11.6}], "agreement": {"margin": 0.05, "all methods": {"on_each_member's_sign": {"agree": 3, "disagree": 0}, "on_each_pair's_order": {"agree": 3, "disagree": 0}}, "PBEsol against r²SCAN": {"on_each_member's_sign": {"agree": 3, "disagree": 0}, "on_each_pair's_order": {"agree": 3, "disagree": 0}, "mean_difference": -0.39, "mean_absolute_difference_as_percent_of_the_mean_size": 2.9, "mean_absolute_difference_in_changes_between_members_as_percent_of_their_mean_size": 0.2}, "RPBE against r²SCAN": {"on_each_member's_sign": {"agree": 3, "disagree": 0}, "on_each_pair's_order": {"agree": 3, "disagree": 0}, "mean_difference": 2.08, "mean_absolute_difference_as_percent_of_the_mean_size": 15.4, "mean_absolute_difference_in_changes_between_members_as_percent_of_their_mean_size": 12.8}, "r²SCAN with spin–orbit coupling against r²SCAN": {"on_each_member's_sign": {"agree": 3, "disagree": 0}, "on_each_pair's_order": {"agree": 3, "disagree": 0}, "mean_difference": 0.453, "mean_absolute_difference_as_percent_of_the_mean_size": 3.4, "mean_absolute_difference_in_changes_between_members_as_percent_of_their_mean_size": 3.9}}}, {"quantity": "the mean resistivity of a 10 nm square line with diffuse walls at 295 K, in µΩ cm", "methods_and_checks": ["Plane-wave PAW DFT, on perfect crystals, each at its functional's own 0 K lattice. Each film or square line is a flawless single crystal at 295 K, with the bulk's bands, and with walls that are assumed to scatter every electron diffusely. Grain boundaries, liners, surface states and confinement are left out, so the narrowest widths only show that model's limit. It's solved in the relaxation-time approximation, in which each state takes the transport time of the nearest patch of the Fermi surface in the bulk's full Boltzmann solution for scattering by phonons. A mean is over 192 evenly spread orientations, as for long grains in series. This model passed its lab check on elemental metals' films. With diffuse faces the main method differed from 16 measured rises in resistivity of thin single-crystal films, of 6 elemental metals and nearly all from one laboratory, by 39% on average (12 too low), where our limit for passing is 50%, and gave about half of the one magnet's. It differed from 12 less certain values by a factor of 1.5 on average. An earlier study of this model missed a stricter limit on more films. Lines are unchecked. No compound has a firm check."], "members": [{"member": "MoNi3 (space group Pmmn)", "r²SCAN": 58.2, "PBEsol": 57.0, "RPBE": 62.7, "r²SCAN with spin–orbit coupling": 60.5}, {"member": "Ni3Sn (space group Pmmn)", "r²SCAN": 18.1, "PBEsol": 17.7, "RPBE": 19.7, "r²SCAN with spin–orbit coupling": 18.6}, {"member": "Ni3Sb (space group Pmmn)", "r²SCAN": 20.6, "PBEsol": 20.5, "RPBE": 24.5, "r²SCAN with spin–orbit coupling": 21.2}], "agreement": {"margin": 0.2, "all methods": {"on_each_member's_sign": {"agree": 3, "disagree": 0}, "on_each_pair's_order": {"agree": 3, "disagree": 0}}, "PBEsol against r²SCAN": {"on_each_member's_sign": {"agree": 3, "disagree": 0}, "on_each_pair's_order": {"agree": 3, "disagree": 0}, "mean_difference": -0.567, "mean_absolute_difference_as_percent_of_the_mean_size": 1.8, "mean_absolute_difference_in_changes_between_members_as_percent_of_their_mean_size": 2.7}, "RPBE against r²SCAN": {"on_each_member's_sign": {"agree": 3, "disagree": 0}, "on_each_pair's_order": {"agree": 3, "disagree": 0}, "mean_difference": 3.33, "mean_absolute_difference_as_percent_of_the_mean_size": 10.3, "mean_absolute_difference_in_changes_between_members_as_percent_of_their_mean_size": 7.2}, "r²SCAN with spin–orbit coupling against r²SCAN": {"on_each_member's_sign": {"agree": 3, "disagree": 0}, "on_each_pair's_order": {"agree": 3, "disagree": 0}, "mean_difference": 1.13, "mean_absolute_difference_as_percent_of_the_mean_size": 3.5, "mean_absolute_difference_in_changes_between_members_as_percent_of_their_mean_size": 4.5}}}]}